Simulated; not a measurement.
{"formula": "FeRh2Zn", "space_group": "P4/mmm", "property": "relaxed structure and formation energy", "method": {"name": "r²SCAN", "program": "dft", "known_error": "On magnetic metals in our tests, it missed measured formation enthalpies by 0.08 eV per atom and volumes by 2% on average. Its competing phases and elements may have used any of our builds. Put on one zero, their energies agreed within 0.13 meV per atom in nine of ten, but about one magnetic run in fifty ended in another state."}, "notes": ["A learned potential took the relaxation's first steps, and DFT finished it. No distortion of lower symmetry was looked for, except any that an order of spins or orbitals brings, so the crystal may be unstable against one.", "The hull is built from a list of measured and predicted phases of these elements, in the same method. Most of those were relaxed by a learned potential and then loosely by DFT, which in a few left the potential's cell as it was.", "In our tests the cohesive energies of 22 transition metals missed by 0.4 eV per atom on average, and a compound carries its elements' errors in proportion.", "The states at the Fermi level are averaged over about 0.1 eV.", "The formation energy is relative to ferromagnetic bcc Fe, fcc Rh and hcp Zn.", "r²SCAN puts the magnetic metals Cr, Fe and Co too low in energy beside many of their compounds, so one that has been made can seem unstable, most of all where that element is among its competing phases. In our tests, the formation energies of CoSb, Co₂P, Zr₂Co, HfCo₂, FeGe, FeSi and Cr₃Si lay about 0.1 to 0.2 eV per atom above measured ones, but those of Pt's alloys with Cr or Fe (CrPt₃, FePt, FePt₃ and Fe₃Pt) lay about as far below.", "r²SCAN can give a metal moments that are too large, or that the real one lacks, and can choose the wrong order."], "caution": "Some of these results are doubtful; see the notes after them.", "structure": {"cell": {"a": 2.993, "c": 5.946}, "sites": [["Fe", "1a", 0, 0, 0], ["Rh", "2h", 0.5, 0.5, 0.2459], ["Zn", "1b", 0, 0, 0.5]], "relaxed_in": "r²SCAN", "before_relaxation": {"source": "a calculated one from the Open Quantum Materials Database", "space_group": "P4/mmm", "cell": {"a": 3.017, "c": 5.994}, "sites": [["Fe", "1a", 0, 0, 0], ["Rh", "2h", 0.5, 0.5, 0.2434], ["Zn", "1b", 0, 0, 0.5]]}}, "values": {"formation_energy_eV_per_atom": -0.398, "energy_above_hull_meV_per_atom": 0, "cohesive_energy_eV_per_atom": 4.65, "band_gap_eV": 0.0, "states_at_fermi_level_per_eV_per_atom": 0.22, "unenhanced_sommerfeld_coefficient_mJ_per_K2_per_mol_of_atoms": 0.52, "density_g_per_cm3": 10.2, "volume_Å3_per_atom": 13.31, "magnetic_order": "ferromagnetic", "kind_of_order_is_decided_in_this_method": true, "net_moment_μB_per_formula_unit": 4.6, "dimensions_of_bonding": 3, "is_polar": false, "nearest_neighbours_Å": {"Fe–Rh": 2.57, "Rh–Zn": 2.6}, "neighbours": {"Fe": "8 Rh at 2.57 Å, 2 Zn at 2.97 Å and 4 Fe at 2.99 Å", "Rh": "4 Fe at 2.57 Å, 4 Zn at 2.60 Å and 6 Rh (1 at 2.92, 4 at 2.99 and 1 at 3.02 Å)", "Zn": "8 Rh at 2.60 Å, 2 Fe at 2.97 Å and 4 Zn at 2.99 Å"}, "lowest_mixture_of_other_formulas": [{"formula": "Fe3Rh4Zn", "space_group": "R-3m", "share_of_atoms": 0.667, "formation_energy_eV_per_atom": -0.339, "structure_is_by_analogy": true}, {"formula": "RhZn", "space_group": "Pm-3m", "share_of_atoms": 0.333, "formation_energy_eV_per_atom": -0.436, "structure_is_from": "the Materials Project"}], "energy_above_that_mixture_meV_per_atom": -26}, "notes_on_the_results": {"notes": ["Another structure of this formula, one from the Materials Project in space group Fm-3m, is level with the crystal, and has nearly the same volume."]}, "run_times": {"relaxation_and_ground_state": ["The learned potential PET-OMat, first guess at the structure, which DFT may not use (4 atoms): 8 s on 4 vCPUs (Intel Xeon).", "r²SCAN single point, 13 runs: from 7 s (4 atoms, 192 k-points, spin-polarised) to 18 s (8 atoms, 768 k-points, spin-polarised) on 4 vCPUs (AMD EPYC), summing to 2.5 min.", "r²SCAN single point, 2 runs (16 atoms, spin-polarised): 12 s (256 k-points, light settings) and 19 s (512 k-points) on 16 vCPUs (AMD EPYC).", "r²SCAN relaxation (4 atoms, 648 k-points, spin-polarised, 6 steps): 18 s on 4 vCPUs (AMD EPYC).", "r²SCAN relaxation, 3 runs (spin-polarised): from 10 s (8 atoms, 392 k-points, 4 steps) to 24 s (16 atoms, 196 k-points, 5 steps) on 16 vCPUs (AMD EPYC), summing to 49 s.", "r²SCAN single point with band energies (4 atoms, 3,872 k-points, bands at 364 k-points, spin-polarised): 13 s on 16 vCPUs (AMD EPYC).", "Together these used 37 vCPU-minutes."]}}